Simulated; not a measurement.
{"formula": "Mg4Zr", "space_group": "I4/mmm", "property": "optical response and colour of a metal", "method": {"name": "r²SCAN", "program": "dft", "known_error": "In our tests on 21 metals, its reflectance near 633 nm missed the measured one by 4 percentage points in the median, but by 19 to 28 in copper, TiN and AuAl₂, and in an earlier test by 38 in VN."}, "notes": ["The spectrum is that of independent particles, without local fields or spin–orbit coupling. The free electrons' damping isn't calculated, but taken as 0.1 eV. The transitions between bands are smeared by 0.1 eV, and their lifetimes, which would smooth peaks and dips, are left out.", "A reflectance is a flat surface's at normal incidence, and the colour is that of its mirror reflection in daylight. They and ε are means over polarisations. The film is free-standing and has that mean ε, and the sunlight is AM1.5G. The sphere is far smaller than the wavelength, and a value for a range is a mean over photon energy. The dip is the lowest clear local minimum from 390 to 750 nm, and its place is only rough.", "The lowest plasmon is taken as the first energy at which ε₁ rises through zero with an ε₂ under 2, or under 5 if that zero is sharp. The strongest peak of energy loss can lie far higher. Over 8 eV ε₁ often grazes zero, so the plasmon can be many eV wide, and another zero could have counted. Its energy hasn't been tested against measurement."], "values": {"unscreened_plasma_energy_of_free_electrons_eV": 4.77, "least_unscreened_plasma_energy_over_polarisations_eV": 3.3, "polarisation_of_plasmon_and_onset": "across c", "lowest_plasmon_eV": 12.42, "interband_onset_eV": null, "reflectance_percent": {"450 nm": 74, "550 nm": 76, "633 nm": 64, "650 nm": 64}, "permittivity_at_633_nm": {"ε1": -6.9, "ε2": 31}, "dip_in_reflectance": {"wavelength_nm": 650, "reflectance_percent": 63}, "interband_ε2": {"0.5 eV": 33, "0.75 eV": 35, "1 eV": 48, "1.25 eV": 55, "1.5 eV": 46, "2 eV": 34, "3 eV": 9.2, "5 eV": 1.9}, "plasmonic_quality_−ε1/ε2_at_633_nm": 0.22, "colour_CIELAB": {"L*": 89, "a*": -5, "b*": -1, "C*": 5}, "sunlight_absorbed_by_an_opaque_piece_percent": 28, "daylight_through_a_10_nm_film_percent": 13, "width_of_hyperbolic_range_eV": 0.0, "absorption_of_a_small_sphere_in_water_um2_per_um3": {"400 to 700 nm": 9.8, "700 to 1350 nm": 3.1}, "mean_interband_ε2_from_800_to_2500_nm": 45}, "structure": {"cell": {"a": 3.198, "c": 21.797}, "sites": [["Mg", "4e", 0, 0, 0.2008], ["Mg", "4e", 0, 0, 0.3987], ["Zr", "2a", 0, 0, 0]], "relaxed_in": "r²SCAN", "starting_structure": "a calculated one from the Alexandria database"}, "ground_state": {"method": "r²SCAN", "program": "dft", "energy_above_hull_meV_per_atom": 16, "magnetic_order": "none"}, "notes_on_the_results": {"notes": ["The free electrons' plasma energy is 4.77 eV (5.4 across c and 3.3 along c). The plasmon is given for light polarised across c, where the crystal conducts best. That polarisation's ε₁ first rises through zero at 1.96 eV, but with an ε₂ of 29 that is too damped to count as a plasmon. The lowest zero that is sharp, or has little loss, is the plasmon at 12.42 eV.", "Up to 8 eV, the mean ε₂ of the transitions between bands has local peaks of 55 at 1.2 eV and 1.5 at 7.0 eV. For light polarised across c, the ε₂ of the transitions between bands is already over 1 at 0.3 eV, the lowest energy that is looked at, so no onset is given. A clear window, in which it stays under 1 just above the plasmon, is looked for only where the plasmon lies under 5 eV.", "At 633 nm, by axis, ε is 0.02 + 29i across c and −21 + 34i along c. Depending on the polarisation, it reflects 60% across c and 74% along c, a contrast of 14 points.", "Between 0.5 and 5 eV, a small sphere of it in water absorbs with its most prominent peak at 1.88 eV, where its cross-section for each volume is 7.5 μm² per μm³ and ε is −4.6 + 22i for the polarisation that absorbs most. By 5 eV that cross-section has risen further, to 237. The sphere's plasmon needs ε₁ near −3.5 and a small ε₂.", "From 0.46 eV to 1.38 eV, ε₁ is negative for one polarisation and positive for another. But to count as hyperbolic it has to be larger in size than ε₂ in both, and no such range is 0.05 eV wide. Within that stretch it comes nearest at 0.68 eV, where ε is −29 + 38i across c and 31 + 41i along c."]}, "run_times": {"this_property": ["r²SCAN single point with independent-particle optics (5 atoms, 512 k-points, 256-point k-mesh for the optics, 64 bands, k·p interpolation between the k-points): 46 s on 4 vCPUs (AMD EPYC)."]}}